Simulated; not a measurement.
{"formula": "Ag(O2)F2", "space_group": "C2/m", "property": "electric field gradients and quadrupole couplings", "method": {"name": "r²SCAN+rVV10", "program": "dft", "known_error": "In our tests on 74 crystals, none a known magnet or with a U, 83 quadrupole couplings lay typically 10% from the measured ones, but small ones can be far off, and in four salts with nearly degenerate d orbitals Fe's Mössbauer splittings were mostly 1.6 to 3 times too large."}, "notes": ["The gradients are for atoms at rest. Vzz is the tensor's principal value of largest size. A coupling is the size of eQVzz/h, for the isotope's tabulated quadrupole moment Q (Stone, IAEA, INDC(NDS)-0833, 2021).", "The gradients are those of the magnetic state, whose order, uneven filling of the orbitals or slight distortion can give a site a gradient or an asymmetry that the structure's symmetry forbids. Where it makes a site's atoms differ, the largest is given. An NQR line leaves out the hyperfine field of that order, which would split it.", "The remaining notes are on the crystal's structure and ground state.", "Without a U, the gap in r²SCAN+rVV10 of a compound with moments on an open d shell can be several times too narrow.", "r²SCAN+rVV10 can choose the wrong magnetic order, or give one to a crystal that really has none."], "caution": "Some of these results are doubtful; see the notes after them.", "structure": {"cell": {"a": 6.828, "b": 3.283, "c": 6.555, "beta": 88.46}, "sites": [["Ag", "2a", 0, 0, 0], ["O", "4i", 0.0723, 0, 0.5507], ["F", "4i", 0.3624, 0, 0.8627]], "relaxed_in": "r²SCAN+rVV10", "starting_structure": "a calculated one from the Alexandria database"}, "values": {"sites": {"Ag": {"Vzz_1e21_V_per_m2": -14.1, "asymmetry": 0.66}, "O": {"Vzz_1e21_V_per_m2": 14.3, "asymmetry": 0.02, "Vzz_axis": "towards a neighbouring O", "isotope": "17O", "quadrupole_coupling_size_MHz": 8.82, "highest_NQR_line_MHz": 2.65}, "F": {"Vzz_1e21_V_per_m2": 11.1, "asymmetry": 0.83}}}, "ground_state": {"method": "r²SCAN+rVV10", "program": "dft", "energy_above_hull_meV_per_atom": 58, "magnetic_order": "antiferromagnetic"}, "notes_on_the_results": {"notes": ["By Löwdin's projections, O's p orbital along the axis of Vzz holds 1.17 electrons, and the two across it 1.49 each on average. These counts move charge from anions to cations, so they compare only between sites with like neighbours, and to about 0.03 electron. In our tests such counts followed large changes of a gradient, but not always those of about 10%.", "Where the asymmetry is near 1, Vzz's sign and axis say little.", "The remaining notes are on the crystal's structure and ground state.", "In its magnetic order, a distortion strains the crystal by up to 0.5% and shifts atoms by up to 0.02 Å, which is averaged out in the structure that is given."]}, "run_times": {"this_property": ["r²SCAN+rVV10 single point with electric field gradients (10 atoms, 270 k-points, spin-polarised): 26 s on 16 vCPUs (Intel Xeon).", "r²SCAN+rVV10 single point (10 atoms, 270 k-points, spin-polarised): 30 s on 16 vCPUs (Intel Xeon).", "Together these used 15 vCPU-minutes."]}}